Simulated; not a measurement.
{"formula": "Cs3IO5", "space_group": "Cmcm", "property": "orbital make-up of the electronic states", "method": {"name": "r²SCAN, with Löwdin's projections of the states", "program": "our DFT code", "known_error": "In our tests on 61 crystals, our DFT code and VASP agreed within 0.05 eV on a centre and 1 point on a share nine times in ten, but another choice of orbitals often changes a share by 10 to 60% of itself, and typically moves a centre by 0.1 eV, or by 0.3 for an early metal's d and 0.7 for a metal's p."}, "notes": ["Our DFT code projects the states on free atoms' orbitals, made orthogonal by Löwdin's method, and our own script averages over energy, so counts and shares are approximate.", "A shell's centre is the mean energy of the middle 80% of its filled states, over all its element's atoms, and its marks are the means around their 10% and 90% points. Its count includes its share of the bonds, so a formally empty shell has one too.", "What a shell has below the lowest energy that is counted, as in the 2s bands of N, O and F, is left out, so its count can be short.", "Energies are from the valence-band top, and states are counted down to −12 eV, or −17 for Cs 5p. A shell may have gaps between its marks, so its centre is a mean and needn't be a level. Weight in a distant band can pull a mark far out, and the centre too.", "The shares of the highest filled and the lowest empty state are means over any states that are degenerate with them. Those within 0.3 eV can differ, since a flatter band nearby can outweigh that state.", "The empty d shell of Cs isn't projected on, so the other atoms' shares take in part of that weight.", "These states are calculated without spin–orbit coupling, which would split Cs 5p and I 5p.", "The remaining notes are on the crystal's structure and ground state.", "The gap in r²SCAN is typically 20 to 30% too narrow, by our tests."], "caution": "Some of these results are doubtful; see the notes after them.", "structure": {"cell": {"a": 9.696, "b": 8.817, "c": 9.321}, "sites": [["Cs", "4c", 0, 0.2008, 0.25], ["Cs", "8e", 0.2711, 0, 0], ["I", "4c", 0, 0.7415, 0.25], ["O", "4c", 0, 0.5339, 0.25], ["O", "8f", 0, 0.1685, 0.5722], ["O", "8g", 0.1921, 0.7481, 0.25]], "relaxed_in": "r²SCAN", "starting_structure": "a calculated one from the Materials Cloud three-dimensional crystals database, as copied in the data set Massive Atomic Diversity"}, "values": {"filled_shells": {"Cs 5p": {"electrons_per_atom": 5.9, "centre_eV": -7.0, "lower_mark_eV": -7.7, "upper_mark_eV": -6.3}, "I 5p": {"electrons_per_atom": 1.6, "centre_eV": -5.34, "lower_mark_eV": -6.5, "upper_mark_eV": -4.8}, "O 2p": {"electrons_per_atom": 5.1, "centre_eV": -1.96, "lower_mark_eV": -5.7, "upper_mark_eV": -0.3}}, "shares_within_0.3_eV_of_the_valence_band_top_percent": {"O 2p": 98, "the rest": 2}, "shares_within_0.3_eV_of_the_conduction_band_bottom_percent": {"O 2p": 45, "I 5p": 1, "the rest": 54}, "shares_of_the_highest_filled_state_percent": {"O 2p": 98, "the rest": 2}, "shares_of_the_lowest_empty_state_percent": {"O 2p": 41, "the rest": 59}}, "ground_state": {"method": "r²SCAN", "program": "our DFT code", "energy_above_hull_meV_per_atom": 0, "magnetic_order": "none"}, "notes_on_the_results": {"notes": ["The highest energy at which Cs 5p holds most of the states is −6.52 eV, and the next band begins 0.85 eV above that.", "The rest of the states lies in shells that aren't named, such as most elements' outer s, or in no orbital, as between the atoms. At the conduction-band bottom it is so large that the named shells are a poor description. Most metals' empty p shells aren't projected on, so their neighbours' counts and shares take in part of that weight."]}, "run_times": {"this_property": ["Our DFT code, r²SCAN single point with density of states (18 atoms, 48 k-points, 486-point k-mesh for the density of states): 28 s on 16 vCPUs (AMD EPYC)."]}}